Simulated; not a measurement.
{"formula": "CuInS2", "space_group": "I-42d", "property": "point defect", "of": {"defect": "interstitial S"}, "method": {"name": "r²SCAN supercell at one k-point, searched from several starting structures in PBEsol, corrected for its size, and set against HSE06's band edges", "program": "VASP 6.6.1, with our DFT code for the band edges and the permittivity, and pydefect 0.10.1 for the correction", "known_error": "This sort of defect wasn't checked systematically, but donors' levels deeper than 0.1 eV were 0.4 eV from measured ones on average, and anion vacancies' 0.6 eV; formation energies were 0.5 eV off for Schottky and Frenkel pairs, nearly all in halides, and a like calculation of neutral oxygen vacancies was 0.8 eV off."}, "notes": ["Charges from +2 to −2 were calculated, in a supercell of 48 atoms whose images lie 10.4 Å apart. There, at one mean-value k-point, away from Γ, VASP relaxed 16 defect structures with PBEsol, and then, with r²SCAN, the best at each charge that the defect held. A relaxation stops, often at its first step in the second functional, once it is predicted to gain under 4 meV more in the first or 8 meV in the second, and that gain is counted. One that runs out of steps may have up to 50 meV left. The size correction (after Kumagai and Oba) uses a static permittivity of 11.0 to 11.5 by axis, from our DFT code's perturbation theory with r²SCAN. That functional gives this crystal a direct gap of only 0.36 eV, so the permittivity is a rough one, from a coarse k-mesh that avoids the points of high symmetry.", "The remaining notes are on the crystal's structure and ground state.", "r²SCAN puts Cu's and Ag's filled d levels too high, so such a compound's gap is typically 0.6 to 1.1 eV too narrow, and can close."], "caution": "Some of these results are doubtful; see the notes after them.", "structure": {"cell": {"a": 5.522, "c": 11.131}, "sites": [["Cu", "4a", 0, 0, 0], ["In", "4b", 0, 0, 0.5], ["S", "8d", 0.2217, 0.25, 0.125]], "relaxed_in": "r²SCAN", "starting_structure": "a measured one from the Crystallography Open Database"}, "values": {"host_band_gap_eV": 1.19, "stable_charges": [2, 1, 0], "transition_levels": [{"charges": "+2/+1", "above_valence_band_eV": 0.1, "below_conduction_band_eV": 1.09}, {"charges": "+1/0", "above_valence_band_eV": 0.33, "below_conduction_band_eV": 0.86}], "formation_energy_with_fermi_level_at_valence_band_top_eV": {"+2": 1.45, "+1": 1.55, "0": 1.88, "-1": 3.83}, "formation_energy_with_fermi_level_in_mid_gap_eV": 1.88, "growth_for_these_energies": {"favours_the_defect": "most", "chemical_potentials_from_elements_at_0_K_eV": {"S": -0.05}, "in_equilibrium_with": ["solid Cu₂InS₃ from Alexandria", "solid CuIn₅S₈ from the Materials Project"]}, "opposite_growth": {"chemical_potentials_from_elements_at_0_K_eV": {"S": -1.16}, "in_equilibrium_with": ["elemental Cu", "solid InS from the Materials Project"], "adds_to_formation_energy_eV": 1.11}, "unpaired_electrons": {"+2": 0, "+1": 1, "0": 0}, "capture_of_a_carrier": {"charge_before": 1, "captures": "electron", "zero_phonon_line_eV": 0.86, "relaxation_energy_eV": 0.46, "mean_phonon_energy_meV": null, "huang_rhys_factor": null, "classical_barrier_to_nonradiative_capture_eV": null, "emission_peak_if_radiative_eV": 0.4, "emission_width_at_300_K_eV": 0.37}}, "ground_state": {"method": "r²SCAN", "program": "our DFT code", "energy_above_hull_meV_per_atom": 0, "magnetic_order": "none"}, "notes_on_the_results": {"notes": ["Aligned by the mean electrostatic potential, HSE06's valence-band top lies 0.69 eV below r²SCAN's, and its conduction-band bottom 0.13 eV above r²SCAN's, whose gap is 0.38 eV with the supercell's settings. Unless it is said below, a deep level stays put while those edges move, so its depth changes by that edge's shift.", "At a charge of 0, it has 1 S at 2.14 Å, 1 Cu at 2.23 Å and 1 In at 2.51 Å, and one S atom has moved 1.2 Å away from it. At a charge of +1, with one unpaired electron and 55% of the atoms' spin on two Cu and one S, it has 1 S at 2.03 Å and 2 Cu at 2.24 to 2.35 Å, and one S atom has moved 0.9 Å away from it. At a charge of +2, it has 1 S at 2.01 Å and 2 Cu at 2.24 to 2.30 Å, and one S atom has moved 0.7 Å away from it.", "From its element at 0 K, whatever else that would form, it costs 0.05 eV less.", "At a charge of +1 the defect can capture an electron from the conduction-band bottom, which frees 0.86 eV. The atoms then rearrange, by 33.1 amu^½ Å in mass-weighted distance, and give 0.46 eV to phonons, so the emission peaks at 0.40 eV. Of that relaxation, 0.05 eV is the correction for the cell's size, mostly for the ions' polarisation beyond it. The motion and its forces are only those within the cell. An atom moves by 1.5 Å or more, so that distance is too long if a like site lies nearer. By the forces that set off that motion, the phonons' mean energy is 12 meV, and so the Huang–Rhys factor is 40. That makes the band 0.17 eV wide at half its height in the cold, and 0.37 eV at 300 K. The two states' parabolas cross 0.09 eV up, which is the classical barrier to capture without light. Any error in HSE06's gap passes into these energies. One pair of parabolas doesn't describe so long a move, so the phonons' energy, the Huang–Rhys factor and the barrier can't be trusted. In our tests in GaN, this method's emission peaks were 0.15 to 0.9 eV too low.", "That near the valence-band top, and at so high a charge, (+2/+1) may not lie in the gap at all, given the error of the correction for the cell's size.", "With the Fermi level at the valence-band top, the formation energy is 5.31 eV at a charge of −2. By these runs that charge is never stable, and in a larger cell the defect may not keep it.", "The level (+2/+1) lies inside r²SCAN's own valence band, and would leave the gap if it moved with that edge to HSE06's. The level (+1/0) lies inside r²SCAN's own valence band, and would leave the gap if it moved with that edge to HSE06's. The charge +1 is stable by only 0.11 eV, which is within this method's error, so it may not be stable at all. Each charge's spin was chosen in PBEsol, at a k-point that splits degenerate levels, so a higher one may be the true one. Only its likeliest places were calculated, so a lower one may have been missed. Only the nearest neighbours are listed, so longer bonds may be left out."]}, "run_times": {"this_property": ["Our DFT code, r²SCAN single point (8 atoms, 75 k-points): 6 s on 4 vCPUs (AMD EPYC).", "Our DFT code, HSE06 single point (8 atoms, 5×5×5 k-mesh): 32 s on 16 vCPUs (AMD EPYC).", "Our DFT code, r²SCAN single point with band energies (8 atoms, 147 k-points, bands at 4 k-points): 9 s on 4 vCPUs (AMD EPYC).", "Our DFT code, r²SCAN DFPT permittivity and Born charges with their ground state (8 atoms, 75 k-points): 8.7 min on 4 vCPUs (AMD EPYC).", "Our DFT code, r²SCAN DFPT Γ-point phonons with their ground state (8 atoms, 75 k-points): 4.8 min on 16 vCPUs (AMD EPYC).", "pydefect, finite-size charge corrections, 16 runs: 2 to 3 s each on 4 vCPUs, summing to 35 s.", "Its runs, timed or not, include those on the perfect crystal, and any on an element, but not those behind its hull of competing phases."]}}